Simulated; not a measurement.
{"formula": "CuPS3", "space_group": "C2/m", "property": "band gap under pressure", "method": {"name": "r²SCAN, from cells of slightly less and more volume with the shape and atoms relaxed, at 0 K", "program": "dft", "known_error": "In our tests of r²SCAN on nine mostly stiff crystals without moments, the gap's dE/d ln V was on average 1.0 eV from the measured one and its dE/dP 7 meV per GPa, though a soft crystal's error per GPa can be many times that."}, "notes": ["The remaining notes are on the crystal's structure and ground state.", "r²SCAN puts Cu's and Ag's filled d levels too high, so such a compound's gap is typically 0.6 to 1.1 eV too narrow, and can close."], "caution": "Some of these results are doubtful; see the notes after them.", "structure": {"cell": {"a": 10.544, "b": 6.463, "c": 7.76, "beta": 125.71}, "sites": [["Cu", "4g", 0, 0.2512, 0], ["P", "4i", 0.3574, 0, 0.2883], ["S", "4h", 0, 0.2598, 0.5], ["S", "4i", 0.1534, 0, 0.2556], ["S", "4i", 0.3476, 0, 0.0188]], "relaxed_in": "r²SCAN", "starting_structure": "a calculated one from the Alexandria database"}, "values": {"gap_slope_with_pressure_meV_per_GPa": -20.1, "gap_slope_with_log_volume_eV": 0.35, "least_direct_gap_slope_with_log_volume_eV": -0.07, "hydrostatic_bulk_modulus_GPa": 17.4}, "ground_state": {"method": "r²SCAN", "program": "dft", "energy_above_hull_meV_per_atom": 65, "band_gap_eV": 0.83, "magnetic_order": "none"}, "notes_on_the_results": {"notes": ["With 2% less and more volume (steps of 0.02 in ln V), and the shape and atoms relaxed, the pressure changes by +0.36 and −0.33 GPa, which is a bulk modulus of 17.4 GPa. Each 1% of volume changes a by 0.08%, b by 0.26% and c by 0.54%, and the angles too.", "The r²SCAN gap changes by −5 meV when squeezed and by +9 meV when stretched, so dE/d ln V is 0.35 eV and dE/dP is −20.1 meV per GPa. The two sides differ, so that slope is rough.", "The least direct gap changes by +4 meV when squeezed and by +1 meV when stretched, so its dE/d ln V is −0.07 eV and its dE/dP is 3.8 meV per GPa. The two sides differ, so that slope is rough.", "In this method a strain lowers the structure's energy, so it is mechanically unstable, and these results are for it with its symmetry kept.", "A slope of under 1 eV in the volume is within the method's error, so even its sign is unsure.", "The remaining notes are on the crystal's structure and ground state.", "The crystal lies 65 meV per atom above another structure of this formula, one from the Materials Project in space group P4_2/mnm."]}, "run_times": {"this_property": ["r²SCAN relaxation in a fixed cell, 7 runs (10 atoms, 180 k-points): from 9 s (3 steps) to 38 s (5 steps) on 16 vCPUs, summing to 2.1 min.", "r²SCAN single point with band energies, 3 runs (10 atoms, 100 k-points, bands at 61 k-points): 15 s each on 4 vCPUs (Intel Xeon), summing to 45 s.", "Together these used 37 vCPU-minutes."]}}